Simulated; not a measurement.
{"formula": "Ca3InN3", "space_group": "Cmcm", "property": "phonon spectrum", "method": {"name": "harmonic phonons by finite displacements in r²SCAN", "program": "The DFT code for the forces and phonopy 4.13 for the interpolation, with our own scripts for the force constants and sums", "known_error": "In our tests of r²SCAN on insulators without moments, the highest optical frequency at Γ, without any longitudinal shift, was typically 1.3% from the measured one (91 crystals) and the entropy at 298 K 1.2% (62), with nine in ten within about 6 and 4%, but one soft polar mode was 30% too low."}, "notes": ["The force constants are from frozen waves at 6 distinct wavevectors, on a superlattice that is at least 10 Å across.", "The LO–TO splitting is from Born charges and ε∞ found by perturbation theory with r²SCAN.", "The optical frequencies at Γ are without the shift of the longitudinal modes.", "The sums over the modes are given whether or not the crystal survives to each temperature, and leave out anharmonicity and thermal expansion.", "An instability between the calculated wavevectors could be missed, as could a weak one to a uniform strain.", "The Debye temperature is that of a Debye spectrum with the same mean frequency, and can lie far from the usual one, which rests on the sound waves.", "The dispersion's lines are in the reciprocal axes of the conventional cell, and run from Γ up to the wave that doubles the primitive cell. A point with * is interpolated, which is least sure for the lowest branches, and can make a real mode imaginary. At ζ = 0 the longitudinal modes have their shift for that direction.", "Wavevectors q are in the reciprocal axes of the conventional cell."], "caution": "The crystal's structure or ground state is in some doubt; see the notes after the results.", "structure": {"cell": {"a": 9.132, "b": 10.407, "c": 5.031}, "sites": [["Ca", "4c", 0, 0.1026, 0.25], ["Ca", "8g", 0.2464, 0.3791, 0.25], ["In", "4c", 0, 0.6707, 0.25], ["N", "4c", 0, 0.881, 0.25], ["N", "8g", 0.2227, 0.6233, 0.25]], "relaxed_in": "r²SCAN", "starting_structure": "a calculated one from the Open Quantum Materials Database"}, "values": {"has_imaginary_modes": false, "highest_frequency_cm-1": 610, "optical_frequencies_at_gamma_cm-1": [100, 104, 105, 123, 129, 141, 158, 190, 191, 193, 196, 197, 200, 205, 207, 221, 228, 235, 264, 269, 274, 289, 290, 293, 297, 298, 305, 306, 323, 336, 350, 443, 460, 472, 515, 519, 570, 583, 590], "highest_longitudinal_frequency_at_gamma_cm-1": 608, "frequencies_at_zone_boundary_cm-1": {"q = (1, 0, 0)": [61, 91, 92, 102, 114, 114, 125, 127, 140, 149, 166, 169, 182, 191, 199, 208, 213, 227, 235, 240, 249, 262, 262, 268, 269, 275, 280, 312, 314, 314, 319, 331, 344, 360, 483, 494, 503, 535, 562, 566, 571, 579], "q = (1/2, 1/2, 0)": [62, 77, 87, 89, 108, 119, 120, 130, 141, 161, 164, 185, 191, 198, 199, 201, 205, 209, 233, 248, 262, 265, 272, 279, 279, 283, 285, 291, 297, 299, 328, 330, 339, 343, 452, 477, 512, 531, 550, 568, 595, 602], "q = (0, 0, 1/2)": [87, 87, 94, 94, 103, 103, 126, 126, 154, 154, 168, 168, 207, 207, 209, 209, 216, 216, 226, 226, 242, 242, 283, 283, 288, 288, 311, 311, 329, 329, 359, 359, 410, 410, 452, 452, 498, 498, 545, 545, 586, 586], "q = (1/2, 1/2, 1/2)": [91, 91, 98, 98, 114, 114, 136, 136, 162, 162, 164, 164, 196, 196, 209, 209, 221, 221, 231, 231, 258, 258, 278, 278, 283, 283, 301, 301, 333, 333, 359, 359, 382, 382, 468, 468, 522, 522, 555, 555, 580, 580], "q = (1, 0, 1/2)": [99, 99, 112, 112, 115, 115, 143, 143, 153, 153, 184, 184, 191, 191, 209, 209, 231, 231, 238, 238, 244, 244, 268, 268, 280, 280, 298, 298, 321, 321, 340, 340, 395, 395, 514, 514, 534, 534, 537, 537, 570, 570]}, "dispersion_cm-1": {"(ζ, 0, 0)": {"ζ = 0": [0, 0, 0, 100, 104, 105, 123, 138, 141, 158, 190, 191, 193, 196, 197, 200, 205, 207, 228, 233, 235, 264, 269, 280, 289, 290, 293, 298, 300, 305, 306, 323, 336, 350, 443, 460, 515, 519, 556, 583, 590, 608], "ζ = 1/2*": [62, 62, 95, 102, 102, 111, 119, 138, 140, 151, 161, 179, 193, 195, 197, 205, 219, 219, 225, 233, 244, 266, 267, 270, 279, 279, 296, 297, 310, 311, 319, 332, 338, 345, 455, 483, 507, 530, 550, 579, 582, 607], "ζ = 1": [61, 91, 92, 102, 114, 114, 125, 127, 140, 149, 166, 169, 182, 191, 199, 208, 213, 227, 235, 240, 249, 262, 262, 268, 269, 275, 280, 312, 314, 314, 319, 331, 344, 360, 483, 494, 503, 535, 562, 566, 571, 579]}, "(0, ζ, 0)": {"ζ = 0": [0, 0, 0, 100, 104, 105, 123, 129, 141, 161, 190, 191, 193, 196, 199, 200, 205, 207, 221, 228, 264, 269, 274, 289, 290, 293, 297, 298, 303, 305, 306, 323, 336, 350, 460, 472, 515, 519, 538, 570, 586, 590], "ζ = 1/2*": [51, 52, 80, 101, 108, 112, 116, 134, 150, 156, 163, 181, 185, 191, 195, 211, 215, 223, 228, 237, 262, 265, 269, 272, 280, 283, 284, 295, 306, 322, 322, 326, 340, 346, 474, 475, 510, 527, 550, 568, 576, 589], "ζ = 1": [61, 91, 92, 102, 114, 114, 125, 127, 140, 149, 166, 169, 182, 191, 199, 208, 213, 227, 235, 240, 249, 262, 262, 268, 269, 275, 280, 312, 314, 314, 319, 331, 344, 360, 483, 494, 503, 535, 562, 566, 571, 579]}, "(0, 0, ζ)": {"ζ = 0": [0, 0, 0, 100, 104, 105, 123, 129, 143, 158, 190, 191, 195, 196, 197, 200, 205, 207, 221, 228, 235, 264, 269, 274, 289, 293, 297, 298, 305, 306, 323, 336, 350, 435, 443, 460, 472, 515, 519, 570, 583, 590], "ζ = 1/4*": [52, 52, 86, 102, 102, 103, 127, 127, 157, 162, 163, 173, 184, 193, 206, 207, 209, 224, 237, 240, 247, 256, 258, 277, 284, 286, 301, 311, 314, 329, 338, 346, 372, 430, 446, 457, 480, 513, 524, 563, 584, 589], "ζ = 1/2": [87, 87, 94, 94, 103, 103, 126, 126, 154, 154, 168, 168, 207, 207, 209, 209, 216, 216, 226, 226, 242, 242, 283, 283, 288, 288, 311, 311, 329, 329, 359, 359, 410, 410, 452, 452, 498, 498, 545, 545, 586, 586]}}, "density_of_states": {"bin_width_cm-1": 40, "percent_of_modes": [0, 3, 12, 9, 10, 12, 12, 12, 8, 3, 0, 3, 4, 5, 6, 0]}, "mean_frequency_cm-1": 279, "mean_frequency_by_element_cm-1": {"Ca": 214, "In": 141, "N": 390}, "debye_temperature_of_the_mean_frequency_K": 535, "widest_gap_cm-1": 8, "branch_groups": [{"branches": 34, "range_cm-1": [0, 435], "kinetic_energy_percent": {"Ca": 52, "N": 31, "In": 17}}, {"branches": 8, "range_cm-1": [443, 610], "kinetic_energy_percent": {"N": 92}}], "zero_point_energy_meV_per_atom": 51.9, "vibrational_free_energy_meV_per_atom": {"50 K": 52, "100 K": 50, "200 K": 39, "298 K": 19, "600 K": -82, "1000 K": -272}, "vibrational_entropy_J_per_K_mol_atoms": {"50 K": 1.4, "100 K": 5.9, "200 K": 15.6, "298 K": 23.4, "600 K": 39.3, "1000 K": 51.6}, "isochoric_heat_capacity_J_per_K_mol_atoms": {"50 K": 3.5, "100 K": 10.0, "200 K": 17.8, "298 K": 21.0, "600 K": 23.8, "1000 K": 24.5}, "isochoric_specific_heat_at_298_K_J_per_g_K": 0.531, "mean_on_site_force_constant_N_per_m": {"Ca": 121, "In": 209, "N": 140}, "rms_displacement_along_one_axis_at_298_K_Å": {"Ca": 0.083, "In": 0.079, "N": 0.089}, "rms_displacement_along_one_axis_at_0_K_Å": {"Ca": 0.048, "In": 0.037, "N": 0.061}, "rms_displacement_by_axis_at_298_K_Å": {"Ca": {"a": 0.082, "b": 0.088, "c": 0.08}, "In": {"a": 0.074, "b": 0.079, "c": 0.085}, "N": {"a": 0.084, "b": 0.09, "c": 0.092}}}, "ground_state": {"method": "r²SCAN", "program": "dft", "energy_above_hull_meV_per_atom": 57, "magnetic_order": "none"}, "notes_on_the_results": {"notes": ["The zone's boundary is listed only where a wave doubles the cell. The softest mode there has 44% of its kinetic energy on In, 36% on Ca and 20% on N. N moves furthest.", "The remaining notes are on the crystal's structure and ground state.", "In r²SCAN, a gap as narrow as this crystal's is often half the real one, or less."]}, "run_times": {"this_property": ["r²SCAN single point (14 atoms, 256 k-points): 33 s on 4 vCPUs (AMD EPYC).", "r²SCAN single point, 58 runs: from 15 s (14 atoms, 256 k-points) to 50 s (28 atoms, 128 k-points) on 16 vCPUs (AMD EPYC), summing to 31 min.", "r²SCAN DFPT permittivity and Born charges with their ground state (14 atoms, 168 k-points, further k-points of its own for the field's response): 57 s on 16 vCPUs (AMD EPYC).", "phonopy, phonon spectrum and thermal properties from given force constants (14 atoms): 3 s on 4 vCPUs (AMD EPYC).", "phonopy, phonon density of states from given force constants (14 atoms): 2 s on 4 vCPUs (AMD EPYC).", "phonopy, phonon dispersion from given force constants (14 atoms): 2 s on 4 vCPUs (AMD EPYC).", "Together these used 8.7 vCPU-hours."]}}